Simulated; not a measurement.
{"formula": "ScZr3Ru4", "space_group": "Pmmm", "property": "relaxed structure and formation energy", "method": {"name": "r²SCAN", "program": "dft", "known_error": "On alloys and other crystals with few anions or none in our tests, it missed measured formation enthalpies by 0.05 eV per atom and volumes by 1.5% on average. Its competing phases and elements may have used any of our builds. Put on one zero, their energies agreed within 0.13 meV per atom in nine of ten, but about one magnetic run in fifty ended in another state."}, "notes": ["A learned potential took the relaxation's first steps, and DFT finished it. No distortion of lower symmetry was looked for, except any that an order of spins or orbitals brings, so the crystal may be unstable against one.", "The hull is built from a list of measured and predicted phases of these elements, in the same method. Most of those were relaxed by a learned potential and then loosely by DFT, which in a few left the potential's cell as it was.", "In our tests the cohesive energies of 22 transition metals missed by 0.4 eV per atom on average, and a compound carries its elements' errors in proportion.", "The states at the Fermi level are averaged over about 0.1 eV.", "A label such as Zr1 counts that element's sites, in the structure's order.", "The formation energy is relative to hcp Sc (ferromagnetic in r²SCAN, unlike the real metal; the moments lower that metal by about 40 meV per Sc atom), ω-Zr (lower in r²SCAN than its usual form) and hcp Ru."], "structure": {"cell": {"a": 3.247, "b": 4.591, "c": 9.167}, "sites": [["Sc", "1a", 0, 0, 0], ["Zr", "1c", 0, 0, 0.5], ["Zr", "2r", 0, 0.5, 0.2448], ["Ru", "1f", 0.5, 0.5, 0], ["Ru", "1h", 0.5, 0.5, 0.5], ["Ru", "2s", 0.5, 0, 0.2529]], "relaxed_in": "r²SCAN", "before_relaxation": {"source": "a calculated one from the Alexandria database", "space_group": "Pmmm", "cell": {"a": 3.267, "b": 4.611, "c": 9.209}, "sites": [["Sc", "1a", 0, 0, 0], ["Zr", "1c", 0, 0, 0.5], ["Zr", "2r", 0, 0.5, 0.2451], ["Ru", "1f", 0.5, 0.5, 0], ["Ru", "1h", 0.5, 0.5, 0.5], ["Ru", "2s", 0.5, 0, 0.2523]]}}, "values": {"formation_energy_eV_per_atom": -0.732, "energy_above_hull_meV_per_atom": 1, "cohesive_energy_eV_per_atom": 6.52, "band_gap_eV": 0.0, "states_at_fermi_level_per_eV_per_atom": 0.25, "unenhanced_sommerfeld_coefficient_mJ_per_K2_per_mol_of_atoms": 0.59, "density_g_per_cm3": 8.78, "volume_Å3_per_atom": 17.08, "magnetic_order": "none", "dimensions_of_bonding": 3, "is_polar": false, "nearest_neighbours_Å": {"Zr–Ru": 2.77, "Sc–Ru": 2.81}, "neighbours": {"Sc": "8 Ru (4 at 2.81 and 4 at 2.83 Å), 4 Zr at 3.21 Å and 2 Sc at 3.25 Å", "Zr1": "8 Ru (4 at 2.79 and 4 at 2.81 Å) and 6 Zr (2 at 3.25 and 4 at 3.28 Å)", "Zr2": "8 Ru (2 at 2.77, 4 at 2.81 and 2 at 2.85 Å), 2 Sc at 3.21 Å and 4 Zr (2 at 3.25 and 2 at 3.28 Å)", "Ru1": "4 Zr at 2.77 Å, 4 Sc at 2.81 Å and 6 Ru (2 at 3.25 and 4 at 3.26 Å)", "Ru2": "8 Zr (4 at 2.81 and 4 at 2.85 Å) and 6 Ru (4 at 3.22 and 2 at 3.25 Å)", "Ru3": "6 Zr (2 at 2.79 and 4 at 2.81 Å), 2 Sc at 2.83 Å and 6 Ru (2 at 3.22, 2 at 3.25 and 2 at 3.26 Å)"}, "lowest_mixture_of_other_formulas": [{"formula": "ScZr2Ru3", "space_group": "P-3m1", "share_of_atoms": 0.5, "formation_energy_eV_per_atom": -0.73, "structure_is_from": "Alexandria"}, {"formula": "ScZr5Ru6", "space_group": "Cmmm", "share_of_atoms": 0.5, "formation_energy_eV_per_atom": -0.735, "structure_is_from": "Alexandria"}], "energy_above_that_mixture_meV_per_atom": 1}, "notes_on_the_results": {"notes": ["Another structure of this formula, one built by analogy with a form of Zr₃Ru₄In, in space group R-3m, lies 4 meV per atom below the crystal, which counts as a tie, and has nearly the same volume.", "The relaxed crystal is itself among the listed phases, one from Alexandria.", "No lower state came from starting with parallel spins."]}, "run_times": {"relaxation_and_ground_state": ["The learned potential PET-MAD, first guess at the structure, which DFT may not use (8 atoms): 11 s on 4 vCPUs (AMD EPYC).", "r²SCAN single point, 5 runs (8 atoms): from 13 s (64 k-points, spin-polarised) to 23 s (240 k-points, spin-polarised, light settings) on 4 vCPUs (AMD EPYC), summing to 89 s.", "r²SCAN relaxation (8 atoms, 288 k-points, 5 steps): 7 s on 16 vCPUs (AMD EPYC).", "r²SCAN single point with band energies (8 atoms, 324 k-points, bands at 269 k-points): 9 s on 16 vCPUs (AMD EPYC).", "Together these used 11 vCPU-minutes."]}}